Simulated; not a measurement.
{"formula": "SrBi3", "space_group": "Pm-3m", "property": "phonon-limited electrical resistivity", "method": {"name": "Harmonic phonons and their coupling to the electrons by linear response in r²SCAN, without spin–orbit coupling, and then the Boltzmann equation, whose result our own script scales to the converged plasma energy", "program": "dft", "known_error": "In our tests it gave 0.35 to 1.6 times the measured resistivities of 37 compounds, and typically 0.85 times."}, "notes": ["The mesh of phonons stands for a supercell 15 Å wide. The electrons' smearing of 0.4 eV, with which the phonons were calculated, can hide a weak charge-density wave. For the sums over the Fermi surface, the phonons and their coupling were interpolated onto a much denser mesh.", "The wire is a square one along an edge of the cubic cell, whose walls scatter every electron diffusely. Wires in other directions may differ: in our two tests on cubic metals, they gave up to 7% more in NiAl, and about twice as much in ReO₃.", "In our tests on 20 superconductors, λ in r²SCAN was typically 1.5 times the value inferred from experiment."], "values": {"resistivity_300K_microohm_cm": 43, "resistivity_rise_300K_percent_per_K": 0.34, "resistivity_77K_microohm_cm": 11, "resistivity_of_8nm_wire_along_best_of_three_axes_300K_microohm_cm": 57, "current_weighted_mean_free_path_300K_nm": 3.2, "drude_lifetime_300K_fs": 2.6, "electronic_thermal_conductivity_by_wiedemann_franz_300K_W_per_m_K": 17, "plasma_energy_eV": 6.6, "root_mean_square_fermi_speed_1e6_m_per_s": 1.1, "states_of_both_spins_at_fermi_level_per_eV_per_atom": 0.44, "electron_phonon_coupling_lambda": 1.38, "transport_electron_phonon_coupling": 1.58, "phonon_energy_below_which_half_of_the_transport_coupling_lies_meV": 3.8, "phonon_energy_below_which_half_of_the_resistivity_at_77K_lies_meV": 3.8}, "structure": {"cell": {"a": 5.019}, "sites": [["Sr", "1a", 0, 0, 0], ["Bi", "3c", 0, 0.5, 0.5]], "relaxed_in": "r²SCAN+rVV10", "starting_structure": "a calculated one from the Materials Project"}, "ground_state": {"method": "r²SCAN+rVV10", "program": "dft", "energy_above_hull_meV_per_atom": 35, "magnetic_order": "none"}, "notes_on_the_results": {"notes": ["The values aren't for the structure given, but for the one to which it relaxes again in r²SCAN without dispersion forces, where its volume is 2.1% larger.", "Half of λ_tr comes from phonons under 3.8 meV. Phonons this soft may be real, or too soft. In our test, r²SCAN gave Cd such phonons, and two to three times its measured resistivity.", "In μΩ cm, the resistivity is 1207 times the transport coupling, λ_tr, over the square of the plasma energy in eV, times 1.00 for how fully 300 K excites the phonons, and times 0.98 for the rest: the current favours the states that scatter least, and the bands change within kT of the Fermi level. The rise with temperature and the value at 77 K are by Ziman's formula, which at 77 K lay 10 to 80% above the full Boltzmann equation in our tests.", "The mean free path isn't scaled to the converged plasma energy, and its convergence with the mesh for the Fermi surface wasn't checked. With an eighth of the points on the mesh for the Fermi surface, the resistivity comes out 6% higher, and the wire's differs by 5%. That is usually mostly the coarser mesh's own error, and no error bar. The full mesh's density of states is within 3% of the converged one. The phonons' own mesh wasn't refined. The phonons were calculated directly at none of the wavevectors that would double the primitive cell, so an instability there could be missed.", "Its λ is over 1.3, and one so large is often overstated. In our test, three compounds with one got about two to four times the λ that measurements give. The resistivity rises with λ. Spin–orbit coupling is left out, which may matter with Bi."]}, "run_times": {"this_property": ["r²SCAN single point (4 atoms, 5×5×5 k-mesh): 2 s on 4 vCPUs (AMD EPYC 9R45).", "r²SCAN relaxation, 2 runs (4 atoms): 4 s (500 k-points, 4 steps) and 15 s (13×13×13 k-mesh, 2 steps) on 4 vCPUs (Intel Xeon).", "r²SCAN DFPT electron–phonon coupling with its ground state, Boltzmann resistivity and Eliashberg equations (4 atoms, 6×6×6 k-mesh, 3×3×3 q-mesh, 16×16×16 fine k- and q-mesh): 8.2 min on 16 vCPUs (AMD EPYC).", "Together these used 2.2 vCPU-hours."]}}